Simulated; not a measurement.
{"formula": "K2HgCl4·H2O", "space_group": "Pbam", "property": "relaxed structure and formation energy", "method": {"name": "r²SCAN", "program": "dft", "known_error": "On oxides and halides in our tests, it missed measured formation enthalpies by 0.07 eV per atom and volumes by 1% on average. Its competing phases and elements may have used any of our builds. Put on one zero, their energies agreed within 0.13 meV per atom in nine of ten, but about one magnetic run in fifty ended in another state."}, "notes": ["The values with spin–orbit coupling rest on a further run, with no atom moved. All the others leave it out.", "The hull is built from a list of measured and predicted phases of these elements, in the same method. Most of those were relaxed by a learned potential and then loosely by DFT, which in a few left the potential's cell as it was.", "The formation energy leaves out zero-point energy, which matters with so much hydrogen.", "A label such as K1 counts that element's sites, in the structure's order.", "Our list of phases has no other structure of this formula, so none was compared.", "The gap in r²SCAN is typically 20 to 30% too narrow, by our tests."], "structure": {"cell": {"a": 8.25, "b": 11.718, "c": 8.847}, "sites": [["K", "4g", 0.0807, 0.3436, 0], ["K", "4h", 0.1028, 0.3068, 0.5], ["Hg", "4e", 0, 0, 0.2304], ["O", "4f", 0, 0.5, 0.2317], ["H", "8i", 0.0879, 0.5232, 0.2983], ["Cl", "4g", 0.2041, 0.0764, 0], ["Cl", "4h", 0.2494, 0.0602, 0.5], ["Cl", "8i", 0.1189, 0.8119, 0.2527]], "relaxed_in": "r²SCAN", "before_relaxation": {"source": "a measured one from the Crystallography Open Database", "space_group": "Pbam", "cell": {"a": 8.27, "b": 11.63, "c": 8.89}, "sites": [["K", "4g", 0.072, 0.342, 0], ["K", "4h", 0.106, 0.308, 0.5], ["Hg", "4e", 0, 0, 0.228], ["O", "4f", 0, 0.5, 0.25], ["H", "8i", 0.09, 0.525, 0.289], ["Cl", "4g", 0.211, 0.072, 0], ["Cl", "4h", 0.228, 0.067, 0.5], ["Cl", "8i", 0.117, 0.811, 0.256]]}}, "values": {"formation_energy_eV_per_atom": -1.466, "energy_above_hull_meV_per_atom": 0, "cohesive_energy_eV_per_atom": 2.95, "band_gap_eV": 3.12, "gap_is_direct": true, "least_direct_gap_eV": 3.12, "density_g_per_cm3": 3.41, "volume_Å3_per_atom": 21.38, "magnetic_order": "none", "formation_energy_with_spin_orbit_eV_per_atom": -1.465, "band_gap_with_spin_orbit_eV": 3.1, "least_direct_gap_with_spin_orbit_eV": 3.1, "dimensions_of_bonding": 3, "is_polar": false, "nearest_neighbours_Å": {"O–H": 0.97, "H–Cl": 2.27, "Hg–Cl": 2.42, "K–O": 2.83, "K–Cl": 3.13}, "neighbours": {"K1": "2 O at 2.83 Å (93° apart) and 7 Cl at 3.25 to 3.36 Å", "K2": "7 Cl at 3.13 to 3.31 Å and 2 O at 3.39 Å", "Hg": "6 Cl (2 at 2.42, 2 at 2.79 and 2 at 3.23 Å, the nearest two 171° apart)", "O": "2 H at 0.97 Å (105° apart) and 4 K (2 at 2.83 and 2 at 3.39 Å, the nearest two 87° apart)", "H": "1 O at 0.97 Å, facing 1 Cl at 2.27 Å (O–H···Cl 165°)", "Cl1": "2 Hg at 2.79 Å (94° apart) and 3 K (1 at 3.25, 1 at 3.26 and 1 at 3.29 Å)", "Cl2": "2 H at 2.27 Å (bonded to other atoms), 3 K (1 at 3.13, 1 at 3.21 and 1 at 3.31 Å) and 2 Hg at 3.23 Å", "Cl3": "1 Hg at 2.42 Å and 4 K (2 at 3.17, 1 at 3.32 and 1 at 3.36 Å)"}, "shortest_distances_of_other_pairs_Å": {"K–K": 3.9}, "lowest_mixture_of_other_formulas": [{"formula": "K2HgCl4", "space_group": "Pbam", "share_of_atoms": 0.7, "formation_energy_eV_per_atom": -1.641, "structure_is_from": "the Materials Project"}, {"formula": "H2O", "space_group": "Cmc2_1", "share_of_atoms": 0.3, "formation_energy_eV_per_atom": -1.045, "structure_is_from": "the Materials Project"}], "energy_above_that_mixture_meV_per_atom": -4}, "measured": ["Measured at an unlisted temperature: a = 8.270 Å, b = 11.630 Å and c = 8.890 Å (Zeitschrift für Kristallographie 100, 212, 1938; COD 1011331). Cells that old were often given in kX units, and so may be 0.2% too short. The relaxed volume is the same. In the measured cell, the relaxed fractional coordinates put every atom within 0.20 Å of its measured place. One K atom's 2 nearest O in the measured crystal lie at a mean of 2.94 Å, and in the relaxed one the same atoms lie at a mean of 2.83 Å. Either the calculation or the measurement may be at fault, since published coordinates are often much less sure than the cell.", "Measured: volume 21.38 Å³/atom (diffraction)."], "notes_on_the_results": {"notes": ["DFT reaches this structure both by itself and after a learned potential has taken the relaxation's first steps. No distortion of lower symmetry was looked for, except any that an order of spins or orbitals brings, so the crystal may be unstable against one.", "Through its 6 Cl, Hg shares edges with 2 Hg. That count leaves out K and O.", "The formation energy is relative to bcc K, solid Hg, O₂ molecules, H₂ molecules and Cl₂ molecules.", "The relaxed crystal is itself among the listed phases, one from the Materials Project, and the Materials Project or the COD lists a sample in its space group.", "No moments survive from a start with parallel spins.", "The band gap is direct, at Γ."]}, "run_times": {"relaxation_and_ground_state": ["The learned potential PET-MAD, first guess at the structure, which DFT may not use (40 atoms): 14 s on 4 vCPUs (Intel Xeon).", "r²SCAN single point, 3 runs (40 atoms): from 16 s (54 k-points) to 21 s (18 k-points, spin-polarised) on 16 vCPUs (AMD EPYC), summing to 54 s.", "r²SCAN single point (40 atoms, 8 k-points): 22 s on 4 vCPUs (AMD EPYC).", "r²SCAN relaxation, 2 runs (40 atoms): 16 s (8 k-points, 7 steps) and 19 s (18 k-points, 5 steps) on 16 vCPUs (AMD EPYC).", "r²SCAN single point with band energies, 3 runs (40 atoms, 18 k-points): from 11 s (bands at 7 k-points) to 29 s (bands at 47 k-points) on 16 vCPUs (AMD EPYC), summing to 55 s.", "r²SCAN+SOC single point with band energies (40 atoms, 8 k-points, bands at 14 k-points): 42 s on 16 vCPUs (AMD EPYC).", "Together these used 52 vCPU-minutes."]}}